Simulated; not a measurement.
{"formula": "SnBi2Sb", "space_group": "R-3m", "property": "relaxed structure and formation energy", "method": {"name": "r²SCAN+rVV10", "program": "our DFT code"}, "notes": ["A learned potential took the relaxation's first steps, and DFT finished it. No distortion of lower symmetry was looked for, except any that an order of spins or orbitals brings, so the crystal may be unstable against one.", "The values with spin–orbit coupling rest on a further run, with no atom moved. All the others leave it out. In our tests on six compounds, our DFT code and VASP differed by 0.01 eV per atom on average in the coupling's effect on the formation energy.", "The hull is built from a list of measured and predicted phases of these elements, in the same method. Most of those were relaxed by a learned potential and then loosely by DFT, which in a few left the potential's cell as it was.", "Without spin–orbit coupling, which lowers free atoms of Tl, Pb, Bi and Po, the cohesive energy is too high.", "The states at the Fermi level are averaged over about 0.1 eV.", "Our list of phases has no other structure of this formula, so none was compared."], "structure": {"cell": {"a": 4.451, "c": 21.823}, "sites": [["Sn", "3a", 0, 0, 0], ["Bi", "6c", 0, 0, 0.2509], ["Sb", "3b", 0, 0, 0.5]], "relaxed_in": "r²SCAN+rVV10", "before_relaxation": {"source": "a calculated one from the Alexandria database", "space_group": "R-3m", "cell": {"a": 4.473, "c": 22.49}, "sites": [["Sn", "3a", 0, 0, 0], ["Bi", "6c", 0, 0, 0.2503], ["Sb", "3b", 0, 0, 0.5]]}}, "values": {"formation_energy_eV_per_atom": 0.075, "energy_above_hull_meV_per_atom": null, "cohesive_energy_eV_per_atom": 2.76, "band_gap_eV": 0.0, "states_at_fermi_level_per_eV_per_atom": 0.55, "unenhanced_sommerfeld_coefficient_mJ_per_K2_per_mol_of_atoms": 1.29, "density_g_per_cm3": 8.76, "volume_Å3_per_atom": 31.2, "magnetic_order": "none", "formation_energy_with_spin_orbit_eV_per_atom": 0.093, "band_gap_with_spin_orbit_eV": 0.0, "states_at_fermi_level_with_spin_orbit_per_eV_per_atom": 0.55, "dimensions_of_bonding": 3, "is_polar": false, "nearest_neighbours_Å": {"Sn–Bi": 3.14, "Bi–Sb": 3.16}, "neighbours": {"Sn": "6 Bi at 3.14 Å [octahedron]", "Bi": "3 Sn at 3.14 Å and 3 Sb at 3.16 Å", "Sb": "6 Bi at 3.16 Å [octahedron]"}, "lowest_mixture_of_other_formulas": null, "energy_above_that_mixture_meV_per_atom": null}, "notes_on_the_results": {"notes": ["The formation energy is relative to grey Sn, rhombohedral Bi and rhombohedral Sb.", "No lower state came from starting with parallel or opposed spins."], "on_the_method": {"known_error": "On compounds with a large volume per atom in our tests, it missed measured formation enthalpies by 0.06 eV per atom and volumes by 1.7% on average. Its competing phases and elements may have used any of our builds. Put on one zero, their energies agreed within 0.13 meV per atom in nine of ten, but about one magnetic run in fifty ended in another state."}}, "run_times": {"relaxation_and_ground_state": ["The learned potential PET-MAD, first guess at the structure, which DFT may not use (4 atoms): 15 s on 4 vCPUs (AMD EPYC).", "Our DFT code, r²SCAN+rVV10 single point, 5 runs: from 8 s (4 atoms, 75 k-points, spin-polarised) to 12 s (4 atoms, 256 k-points, spin-polarised, light settings) on 4 vCPUs (Intel Xeon), summing to 47 s.", "Our DFT code, r²SCAN+rVV10 single point, 2 runs (8 atoms, 128 k-points, spin-polarised, light settings): 6 to 7 s each on 16 vCPUs (Intel Xeon).", "Our DFT code, r²SCAN+rVV10 relaxation (4 atoms, 338 k-points, 4 steps): 11 s on 4 vCPUs (Intel Xeon).", "Our DFT code, r²SCAN+rVV10 relaxation (4 atoms, 1,728 k-points, 5 steps): 11 s on 16 vCPUs (Intel Xeon).", "Our DFT code, r²SCAN+rVV10 single point with band energies (4 atoms, 392 k-points, bands at 180 k-points): 21 s on 4 vCPUs (Intel Xeon).", "Our DFT code, r²SCAN+rVV10 single point with density of states (4 atoms, 1,323 k-points): 15 s on 16 vCPUs (Intel Xeon).", "Our DFT code, r²SCAN+rVV10+SOC single point with density of states (4 atoms, 1,323 k-points): 62 s on 16 vCPUs (Intel Xeon).", "Together these used 33 vCPU-minutes."]}}